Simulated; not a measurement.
{"property": "binding of a point defect to a dislocation", "host": "SiC", "host_structure": "4H", "dislocation": "basal 90° Shockley partial", "burgers_vector": "1/3⟨1-100⟩, 1.78 Å long", "line": "⟨11-20⟩", "glide_plane": "(0001)", "core": "Si core", "form": "glide set, with the single-period reconstruction, which in r²SCAN lies 0.08 eV/Å above the lowest form found", "defect": "interstitial Li", "series": ["Interstitials at the basal 90° Shockley partial (Si core; single period) in 4H-SiC, by defect", "Interstitial Li at the dislocations of 4H-SiC, by dislocation"], "definition": "The defect's energy in the perfect crystal less that at its best place found at the core, each over the same cell without it, so that a positive value means attraction. The defect is defined by the atoms added and removed, and may take any shape. The main value has the Fermi level at the middle of each method's own gap, and on each side the charge that HSE06 makes stable there, among those found. The cores' own bands keep their filling.", "cell": "A periodic cell of 896 atoms, 12.3 Å long along the line, has two straight dislocations of opposite sign, joined by a ribbon of single Shockley stacking fault. Each lies 19 Å from the nearest other, and the cell was strained to cancel its mean stress, except along the line. The two cores are chemically unlike. One dislocation takes the defect.", "method": "Plane-wave PAW DFT in our DFT code, at 0 K, with no vibrations or spin–orbit coupling. Every run has a cutoff of 330 eV (the middle of its fade, and below the program's default for many elements) and Gaussian smearing of 0.01 eV. r²SCAN relaxed the structures, at its own lattice. The values in HSE06 and a dielectric-dependent r²SCAN hybrid (15.1% exact exchange, which is 1/ε∞ in r²SCAN) are single points on those. Each supercell's energy follows our DFT code's search for lower electronic states, magnetic ones included. The reference is a perfect supercell of 896 atoms with the same length along the line. Forces are under 0.02 eV/Å, at the k-point (¼, ¼, ¼). Charged cells have Kumagai and Oba's correction, with r²SCAN's static permittivity (a mean of 10.0), and the two cells are aligned by the potential at the atoms farthest from the cores. A charge counts only where our own test finds its carriers bound to the defect, and not spread through the cell or along a core. A carrier that only a hybrid's own relaxation would trap is missed.", "search": "At the core the learned potential PET-MAD made 96 relaxations, from unlike hollows and other places and from random leaps. At each charge of the main search another learned potential relaxed 76 starts. In 320 more in all, the interstitial had changed places with a near atom. DFT relaxed 25 structures: the lowest of those, and at other charges its own lowest and some with a bond opened. The perfect crystal was searched likewise, with 6 in DFT.", "known_errors": "This kind of calculation missed its small check against measurements. In Si, r²SCAN binds neutral O 44% and neutral B 90% more strongly than measured, and neutral Au 53% more weakly, though measurements average over sites. A weaker check of sites, mostly against images of nitride alloys, passed with 9 of 10: in eight cases in GaN, AlN and diamond (four from one experiment) r²SCAN puts the solute on the observed side of the core, as its size alone would, and in GaN it picks the dislocation that gathers more Al, but not the one that gathers more Mg. Binding energies in other hosts, and the charge levels, are unchecked. In 15 repeats, a cell with 1.8 times the atoms changed r²SCAN's binding by 0.025 eV (3%) on average, and by up to 0.08 eV (20%) for a charged dopant in GaAs. In 5, a longer line changed it by 0.016 eV (1%) on average. In 29 random cases, two searches from different seeds, one twice as wide and neither with exchanges of atoms, gave main values within 0.05 eV in 25. For a vacancy and an interstitial in SiC they differed by 0.6 and 0.7 eV (19 and 66%). In 6 cases the energy at some charge differed by over 0.1 eV, so the other charges and the levels are less sure. On 67 bindings in 14 semiconductors, r²SCAN in VASP differed by 0.024 eV (2%) on average, and at most by 0.18 eV (43%), for Cu in InP. That leaves out five in which VASP ended in another spin state, and those in which it gave no value. In 58 tests of r²SCAN, PBEsol and RPBE on small cells, these settings gave forces within 0.5% of those at 600 eV with the default cores.", "doubts": ["Some of these results are doubtful; see the notes after them."], "charge": {"at_the_core": 1, "in_the_perfect_crystal": 1}, "binding_energy_eV": {"r²SCAN": 0.36, "HSE06": 0.33, "dielectric-dependent r²SCAN hybrid": 0.34}, "agreement": "All find attraction. They span 0.03 eV, or 9% of their mean size.", "by_charge": {"+3": {"r²SCAN at the core": "4 C + 4 Si at 2.03–2.32 Å, 0.0 μB, but not stable while the clean core is neutral, so the core itself may hold these carriers", "r²SCAN in the perfect crystal": "leaves holes in a band"}, "+2": {"r²SCAN at the core": "4 C + 4 Si at 2.03–2.32 Å, 1.0 μB, but not stable while the clean core is neutral, so the core itself may hold these carriers", "r²SCAN in the perfect crystal": "not calculated"}, "+1": {"r²SCAN at the core": "4 C + 4 Si at 2.03–2.32 Å, 0.0 μB", "r²SCAN in the perfect crystal": "4 C + 6 Si at 1.89–2.27 Å, 0.0 μB", "binding_eV": {"r²SCAN": 0.36, "HSE06": 0.33}}, "0": {"r²SCAN at the core": "4 C + 4 Si at 2.04–2.31 Å, 1.0 μB", "r²SCAN in the perfect crystal": "leaves electrons in a band"}, "−1": {"r²SCAN at the core": "4 C + 4 Si at 2.05–2.29 Å, 0.0 μB, but not stable while the clean core is neutral, so the core itself may hold these carriers", "r²SCAN in the perfect crystal": "leaves electrons in a band"}, "−3": {"r²SCAN at the core": "leaves electrons in a band", "r²SCAN in the perfect crystal": "not calculated"}}, "charge_levels": {"about": "Transitions between the charges that count, in eV above the perfect crystal's valence edge, so with no shallow, hydrogen-like ones. HSE06 has only the charges that r²SCAN makes stable in or near its gap, at the core or in the crystal. The core's are given only within the window in which the clean core stays neutral, as judged by the clean array's bands and by opening a bond to trap two carriers.", "r²SCAN": {"crystal's_gap": 2.61, "in_the_perfect_crystal": "none found", "window": [0.51, 2.07], "at_the_core": {"+1/0": 1.99}, "binding_eV_with_the_Fermi_level_at_the_window's_ends": [0.36, 0.43]}, "HSE06": {"crystal's_gap": 3.14, "in_the_perfect_crystal": "none found", "window": [0.76, 2.61], "at_the_core": {"+1/0": 2.46}, "binding_eV_with_the_Fermi_level_at_the_window's_ends": [0.33, 0.48]}}, "by_place": {"about": "r²SCAN's binding at each unlike place that it relaxed, with the charge +1 there and in the perfect crystal.", "columns": ["x from the core's middle (Å)", "y", "the clean site's volume (% over the crystal's)", "nearest atoms", "binding (eV)"], "rows": [[2.4, -0.6, 2.8, "4 C + 4 Si at 2.03–2.32 Å", 0.36], [-0.5, -3.1, 8.6, "3 C + 5 Si at 1.92–2.38 Å", 0.11], [-2.7, -0.7, 2.7, "4 C + 4 Si at 1.83–2.28 Å", 0.02], [2.6, -0.8, 3.4, "4 C + 4 Si at 1.88–2.34 Å", -0.1], [0.0, -0.6, 6.0, "3 C + 4 Si at 2.02–2.22 Å", -0.1]]}, "structures_in_r²SCAN": {"about": "Of the main states. Atoms are given in Å from the guest, with z along the line, and at the core y normal to (0001). The crystal's nearest neighbours are 1.89 Å apart. An interstitial's clean site is the six nearest atoms of the clean cell. A Löwdin charge depends on its basis, and suits only a comparison of the two places.", "clean_core": {"period_ang": 3.08, "in_6.16_ang_of_line": {"rings_of_3_4_5_or_7_atoms": {"5": 2, "7": 6}, "atoms_without_their_four_usual_neighbours": {"Si bonded to 3 C and 1 Si": 4}}, "shortest_and_longest_bonds_ang": {"Si–C": [1.84, 2.02], "Si–Si": [2.39, 2.39]}, "least_and_greatest_bond_angle_deg": [95, 134]}, "at_the_core": {"ang_from_the_core's_middle": 2.5, "side": "away from the extra half-plane (stretched)", "clean_site's_Voronoi_volume_percent_over_the_crystal's": 2.8, "electron's_potential_energy_at_the_clean_site_over_the_far_atoms'_eV": 0.02, "nearest_atoms": "4 C + 4 Si at 2.03–2.32 Å", "host_atoms_that_moved_over_0.3_bonds": 2, "Lowdin_charge_e": 0.78, "moment_added_to_the_cell_muB": 0.0, "charge_correction_eV": 0.07, "atoms": ["Li 0.00 0.00 0.00", "C 1.93 0.54 -0.34", "C -1.81 0.52 1.02", "C -0.64 0.54 -2.04", "Si -1.66 1.38 -0.72", "Si 1.76 -1.41 -0.36", "C 0.64 -1.85 1.18", "Si -1.41 -1.36 1.19", "Si 1.34 1.36 1.33", "Si 1.17 1.18 -1.96", "Si -1.07 -1.34 -1.95", "Si -0.81 1.34 2.35", "C 0.76 -1.99 -1.89", "C -2.16 -1.93 -0.42"]}, "in_the_perfect_crystal": {"nearest_atoms": "4 C + 6 Si at 1.89–2.27 Å", "host_atoms_that_moved_over_0.3_bonds": 0, "Lowdin_charge_e": 0.79, "moment_added_to_the_cell_muB": 0.0, "charge_correction_eV": 0.07, "atoms": ["Li 0.00 0.00 0.00", "C -0.89 0.63 1.54", "C 0.00 -1.89 0.00", "C -0.89 0.63 -1.54", "C 1.78 0.63 0.00", "Si 0.92 1.31 1.60", "Si 0.92 1.31 -1.60", "Si -0.92 -1.31 1.60", "Si -0.92 -1.31 -1.60", "Si -1.85 1.31 0.00", "Si 1.85 -1.31 0.00"]}}, "notes_on_the_results": {"doubts": ["With the guest taken out again, the dislocation relaxed up to 0.33 eV below the clean cell in r²SCAN. In every method such a fall is taken off the binding of each state whose core has changed in that way, which for the main one is 0.33 eV in r²SCAN, 0.34 eV in HSE06 and 0.36 eV in the dielectric-dependent r²SCAN hybrid. A state that is only about halfway there is unsure by the whole fall, and a level includes any difference between its two charges' falls."]}, "run_times": ["r²SCAN relaxation of the host alone in the dipole's cell, with a search for lower electronic states, in our DFT code (896 atoms): 529 s on 32 vCPUs (AMD EPYC).", "a search of a defect's sites and shapes, with the learned potential PET-MAD, 2 runs (896 atoms): 393 to 635 s each on 16 vCPUs (AMD EPYC).", "r²SCAN relaxation of the defect in the dipole's cell, with a search for lower electronic states, in our DFT code, 25 runs (897 atoms): 32 to 215 s each on one H100.", "relaxations with a learned potential, and not DFT, 16 runs (897 atoms): 10 to 38 s each on one shared H100.", "r²SCAN relaxation of the host after the guest has left, in the dipole's cell, with a search for lower electronic states, in our DFT code, 5 runs (896 atoms): 32 to 35 s each on one H100.", "HSE06 single point of the defect in the dipole's cell, with a search for lower electronic states, in our DFT code, 5 runs (897 atoms): 61 to 66 s each on one H100.", "HSE06 single point of the host alone in the dipole's cell, with a search for lower electronic states, in our DFT code (896 atoms): 61 s on one H200.", "HSE06 single point of the host after the guest has left, in the dipole's cell, with a search for lower electronic states, in our DFT code (896 atoms): 60 s on one H100.", "r²SCAN relaxation of carriers that the clean core traps, in the dipole's cell, with a search for lower electronic states, in our DFT code, 2 runs (896 atoms): 951 to 1,239 s each on 32 vCPUs (AMD EPYC).", "HSE06 single point of carriers that the clean core traps, in the dipole's cell, with a search for lower electronic states, in our DFT code (896 atoms): 58 s on one H100.", "dielectric-dependent r²SCAN hybrid single point of the defect in the dipole's cell, with a search for lower electronic states, in our DFT code (897 atoms): 86 s on one H100.", "dielectric-dependent r²SCAN hybrid single point of the host alone in the dipole's cell, with a search for lower electronic states, in our DFT code (896 atoms): 83 s on one H100.", "dielectric-dependent r²SCAN hybrid single point of the host after the guest has left, in the dipole's cell, with a search for lower electronic states, in our DFT code (896 atoms): 87 s on one H100.", "r²SCAN relaxation of the host alone in the perfect supercell, with a search for lower electronic states, in our DFT code (896 atoms): 455 s on 32 vCPUs (AMD EPYC).", "r²SCAN relaxation of the defect in the perfect supercell, with a search for lower electronic states, in our DFT code, 6 runs (897 atoms): 31 to 66 s each on one H100.", "HSE06 single point of the defect in the perfect supercell, with a search for lower electronic states, in our DFT code (897 atoms): 63 s on one H100.", "HSE06 single point of the host alone in the perfect supercell, with a search for lower electronic states, in our DFT code (896 atoms): 61 s on one H200.", "dielectric-dependent r²SCAN hybrid single point of the defect in the perfect supercell, with a search for lower electronic states, in our DFT code (897 atoms): 86 s on one H100.", "dielectric-dependent r²SCAN hybrid single point of the host alone in the perfect supercell, with a search for lower electronic states, in our DFT code (896 atoms): 88 s on one H100."]}